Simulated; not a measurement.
{"formula": "RbNaWSe4", "space_group": "P2_1/m", "property": "Bader charges", "method": {"name": "r²SCAN+rVV10, with Bader's analysis of the density", "program": "our DFT code", "known_error": "In our tests on over 100 crystals, our DFT code's and VASP's mean charges of an element differed by 0.01 e in the median, and by about 0.3 e at most, in perchlorates, where our DFT code's match a calculation with all the electrons."}, "notes": ["Sites are numbered by element in the order of the structure's list, and are given only where an element's atoms differ by 0.05 e or more.", "A Bader charge is not an oxidation state: in a salt it's usually smaller, and in an alloy it also counts how the atoms share the space.", "Our own script averages the atoms' charges, and gives any maximum of the density on a bond between two like atoms of a non-metal or metalloid to those atoms.", "The values leave out spin–orbit coupling.", "The remaining notes are on the crystal's structure and ground state.", "The gap in r²SCAN+rVV10 is typically 20 to 30% too narrow, by our tests."], "values": {"mean_charges_e": {"Rb": 0.83, "Na": 0.88, "W": 1.46, "Se": -0.79}, "charges_of_unlike_sites_e": {"Se1": -0.77, "Se2": -0.83, "Se3": -0.78}, "mean_basin_volumes_Å3": {"Rb": 28.7, "Na": 10.2, "W": 16.9, "Se": 39.5}}, "structure": {"cell": {"a": 6.713, "b": 7.201, "c": 9.344, "beta": 108.78}, "sites": [["Rb", "2e", 0.2261, 0.25, 0.4256], ["Na", "2e", 0.2716, 0.25, 0.9538], ["W", "2e", 0.6982, 0.25, 0.8128], ["Se", "2e", 0.9011, 0.25, 0.0639], ["Se", "2e", 0.8997, 0.25, 0.6513], ["Se", "4f", 0.4775, 0.507, 0.7662]], "relaxed_in": "r²SCAN+rVV10", "starting_structure": "a calculated one from the Alexandria database"}, "ground_state": {"method": "r²SCAN+rVV10", "program": "our DFT code", "energy_above_hull_meV_per_atom": 27, "magnetic_order": "none"}, "run_times": {"this_property": ["Our DFT code, r²SCAN+rVV10 single point with Bader charges (14 atoms, 100 k-points): 9 s on 16 vCPUs (AMD EPYC)."]}}